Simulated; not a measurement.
{"what": "One Ar atom of 50 eV hits a monolayer of WS₂, along the normal, as an ion from a plasma would", "aimed_at": "point 1 of an evenly scattered sequence", "series": "Other records change one of the energy, the projectile, the angle, the aim and the surface.", "method": "Born–Oppenheimer dynamics on r²SCAN forces from plane-wave PAW DFT in VASP, at a cutoff of 400 eV, with the PAW files S_GW, W_sv_GW and Ar_GW, the Γ point, Gaussian smearing of 0.08 eV and no dipole correction. Our script moved the atoms by velocity Verlet, with a varying time step. The slab was relaxed in r²SCAN, to forces of 0.01 eV/Å, and starts at rest, with no thermal or zero-point motion. The Ar arrives as a neutral atom with 50 eV far from the surface, and stands for an ion that has been neutralised on its way in. Atoms over 7.1 Å to the side of the first contact have a weak friction, which takes up what would have spread sideways, unless the projectile has touched them or they're off their sites. Spin-polarised states are tried as atoms come loose. They're also tried every 70 steps while a bond is broken. Up to 32 more trials come every four steps while a recoil of B, C, N, O, S, Se, Mo or W that has been torn from its bonds has no moment, or has come back with a high spin (when a lower one is tried), and up to 20 of them every ten steps while a bond is broken and there's no spin. A torn recoil counts as loose. If a trial's state is lower, and the atom or group that gains the moment is loose, that gets the difference back as motion, having been pulled back by too high a state. Otherwise the difference is lost. Whatever comes clear of the slab is taken out of the cell, and its energy is corrected for the rest of its way by calculating it and the slab apart. The run ends 60 fs after the last atom had 1 eV or was on its way out, or at a limit of time or steps. It goes on for up to 510 fs after the hardest collision while a halogen, or a projectile heavier than He, is driven in and most of the energy is potential, since it may then rebound. If a bond has changed, or the slab has gained or lost an atom, it's then relaxed with its back held, which is a sudden quench. Any fall to another spin state that VASP made by itself, between trials, counts in the total's error.", "surface": "The sheet has the bulk crystal's lattice, and hangs free. For this impact it was repeated sideways, to 2.25 times the area. The cell is W₃₆S₇₂, over 313 Å², and 3.1 Å thick.", "known_errors": "This is one trajectory, and no yield or mean. The first collision changes smoothly with the aim and the energy, but what leaves and what damage stays can change wholly with a shift of a few tenths of an Å, as a real surface's vibrations would bring. The surface is undamaged, where one under a plasma is soon disordered. The electrons stay in their ground state, so an ion's neutralisation energy and any heating of the electrons are left out. Along the part of its path that lies no more than 1 Å outside the slab, Lindhard and Scharff's formula puts the projectile's loss to them at 0.7 eV (1% of its energy), which is only a rough guide for so slow an atom, and ignores the slab's gap, which should lessen it. The usual cells' sizes and frictions were tested with the learned potential NEP89 and a ZBL repulsion, on 780 impacts of Ar at 25 to 75 eV on 13 surfaces, against cells of about 800 to 1,500 atoms, which for the amorphous ones were wider but no deeper. The projectile's fate was the same in 97%, and the energy that it kept differed by a mean 0.4% of the impact's. Where either cell lost an atom off its top, both lost as many in about 70%. The counts of broken bonds differed by 28% of their mean. The sheet has no substrate, which would stiffen it, and could catch or send back what passes through. This sort of impact hasn't been checked against measurements.", "depths": "Depths count down from the host's top, which is the highest atom of its own elements in the slab at rest, outside any loose molecule, and are negative above that. Bonds are judged by distance.", "first_atoms_near_the_line_of_flight_in_r²SCAN": [{"atom": "S", "depth_Å": 0.0, "off_the_line_by_Å": 0.49, "bonded_to": "3 W", "its_shortest_bond_Å": 2.41, "Bader_charge_e": -0.7}, {"atom": "W", "depth_Å": 1.56, "off_the_line_by_Å": 1.42, "bonded_to": "6 S", "its_shortest_bond_Å": 2.41, "Bader_charge_e": 1.41}, {"atom": "W", "depth_Å": 1.56, "off_the_line_by_Å": 1.91, "bonded_to": "6 S", "its_shortest_bond_Å": 2.41, "Bader_charge_e": 1.41}, {"atom": "S", "depth_Å": 3.13, "off_the_line_by_Å": 0.49, "bonded_to": "3 W", "its_shortest_bond_Å": 2.41, "Bader_charge_e": -0.7}], "outcome_in_r²SCAN": "The Ar is reflected, and keeps 3.77 eV (7.5% of its energy). Knocked out through the back: S. Once relaxed, atoms of the slab that have moved by over 1 Å: 1 W and 2 S (the deepest began 1.6 Å beneath the host's top), of which 1 took a like atom's place. The furthest move is 6.26 Å. Bonds between its remaining atoms that are broken: 5 W–S. New ones: 2 W–S (2.27 to 2.28 Å).", "the_trajectory_in_r²SCAN": {"fs": 568, "steps": 186, "the_projectile's_greatest_depth_Å": -0.26, "its_closest_approaches_Å": {"S": 1.4, "W": 2.13}, "falls_to_a_lower_electronic_state": ["0.14 eV at 49 fs"], "what_came_clear": [{"what": "S", "through": "the back", "clear_after_fs": 117, "from_depths_Å": [3.1], "kinetic_energy_far_away_eV": 6.22, "degrees_from_the_normal": 20, "cost_of_the_rest_of_its_way_when_taken_out_eV": 0.07}, {"what": "Ar", "through": "the top", "clear_after_fs": 141, "kinetic_energy_far_away_eV": 3.77, "degrees_from_the_normal": 36, "turned_by_degrees": 144, "cost_of_the_rest_of_its_way_when_taken_out_eV": 0.02}], "greatest_kinetic_energy_of_one_of_the_slab's_atoms_eV": {"S": {"in_the_trajectory": 22.92, "from_a_head-on_collision_of_two_free_atoms": 49.4}, "W": {"in_the_trajectory": 8.8, "from_a_head-on_collision_of_two_free_atoms": 29.33}}, "where_the_energy_is_at_the_end_eV": {"the_motion_of_all_that_left": 9.98, "the_motion_of_all_that_stayed": 10.97, "potential_energy": 24.28, "taken_up_by_friction": 3.81, "lost_in_changes_of_electronic_state": 0.12, "lost_by_the_total's_error": 0.84}, "some_steps": {"columns": ["fs", "the projectile's depth, Å", "its kinetic energy, eV", "its nearest atom, Å", "the slab's kinetic energy, eV", "the potential energy, eV"], "rows": [[0.8, -3.67, 50.01, "S 3.70", 0.0, -0.01], [5.0, -3.02, 49.89, "S 3.06", 0.0, 0.11], [9.2, -2.37, 48.77, "S 2.43", 0.01, 1.21], [13.5, -1.72, 42.94, "S 1.83", 0.3, 6.75], [18.4, -1.09, 23.35, "S 1.41", 6.2, 20.56], [19.7, -0.97, 17.63, "S 1.40", 10.84, 21.65], [26.8, -0.57, 7.53, "S 1.99", 19.77, 22.63], [43.1, -0.26, 0.62, "S 2.07", 26.92, 22.37], [68.4, -0.74, 2.39, "S 2.72", 26.74, 20.58], [85.8, -1.28, 3.32, "S 2.98", 20.44, 26.0], [116.9, -2.35, 3.81, "S 3.66", 20.88, 24.96], [131.7, -2.87, 3.8, "S 3.94", 10.47, 29.13], [174.8, null, null, null, 9.72, 29.68], [555.0, null, null, null, 9.37, 26.08]]}}, "the_hardest_collision": {"about": "The step with the greatest force on the projectile, before anything had left. Its potential energy counts from the slab at rest and the projectile far away, and is a single point in each method on r²SCAN's structures.", "fs": 19.7, "depth_Å": -0.97, "nearest_atom": "S", "distance_Å": 1.4, "r²SCAN_force_eV_per_Å": 60.3, "the_projectile's_kinetic_energy_eV": 17.63, "potential_energy_eV": {"r²SCAN": 21.65, "r²SCAN+rVV10": 21.47, "PBEsol": 20.72, "RPBE": 22.17}, "the_methods'_spread": "1.45 eV, which is 3% of the impact's energy"}, "afterwards": {"about": "The slab was relaxed in r²SCAN to forces of 0.05 eV/Å, which can leave a few tenths of an eV of strain. The lasting energy is that of this slab, and of each atom or group that was taken out, relaxed and at rest, over the untouched slab's and the free projectile's. The other methods' are single points on r²SCAN's structures. One k-point couples the damage to its periodic images, so each method's value includes +0.01 eV, by which a shifted 2×2 mesh changes r²SCAN's on the same structures. Places are given less the layer's own drift and ripples.", "lasting_energy_eV (negative is downhill)": {"r²SCAN": 13.36, "r²SCAN+rVV10": 13.82, "PBEsol": 14.34, "RPBE": 12.09}, "methods_on_its_sign": "they agree", "starting_places_with_no_like_atom_within_1_Å": "1 W and 2 S", "net_moment_before_and_after_μB": [0.0, 2.0], "the_furthest_moves_of_over_1_Å": ["S from -0.49 -0.01 0.00 to 0.64 0.65 -6.12", "S from 1.09 2.73 0.00 to -0.35 0.05 -2.61", "W from 1.09 0.90 -1.56 to 1.25 0.83 -4.00"]}, "starting_structure": {"about": "36 atoms at and beneath the first contact, relaxed in r²SCAN. All places are in Cartesian Å, with x and y from the aim, and z from the host's top. The line of flight crosses x = y = 0 at z = 2.00.", "cell": [[-9.512, 16.475, 0.0], [-9.512, -16.475, 0.0], [0.0, 0.0, 17.1]], "r²SCAN_gap_on_these_k-points_eV": 2.03, "atoms": ["S -0.49 -0.01 0.00", "S 2.68 -0.01 0.00", "S 1.09 2.73 0.00", "S 1.09 -2.76 0.00", "S -2.08 2.73 0.00", "S -2.08 -2.76 0.00", "S -3.66 -0.01 0.00", "S 4.26 2.73 0.00", "S 4.26 -2.76 0.00", "S -0.49 5.48 0.00", "S -0.49 -5.50 0.00", "S 5.85 -0.01 0.00", "S -5.25 2.73 0.00", "S -5.25 -2.76 0.00", "S 2.68 5.48 0.00", "W 1.09 0.90 -1.56", "W -0.49 -1.84 -1.56", "W -2.08 0.90 -1.56", "W 2.68 -1.84 -1.56", "W -0.49 3.65 -1.56", "W -3.66 -1.84 -1.56", "W 4.26 0.90 -1.56", "W 2.68 3.65 -1.56", "W 1.09 -4.59 -1.56", "W -2.08 -4.59 -1.56", "W -3.66 3.65 -1.56", "W -5.25 0.90 -1.56", "S -0.49 -0.01 -3.13", "S 2.68 -0.01 -3.13", "S 1.09 2.73 -3.13", "S 1.09 -2.76 -3.13", "S -2.08 2.73 -3.13", "S -2.08 -2.76 -3.13", "S -3.66 -0.01 -3.13", "S 4.26 2.73 -3.13", "S 4.26 -2.76 -3.13"]}, "run_times": ["r²SCAN relaxation in VASP (108 atoms): 1,420 s on 32 vCPUs (Intel Xeon).", "single points of a free atom or molecule in VASP, in several spin states (r²SCAN), 2 runs (1 atoms): 32 to 58 s each on 16 vCPUs (AMD EPYC, Intel Xeon).", "a leg of a r²SCAN trajectory in VASP, 13 runs (109 atoms): 7,304 to 13,547 s each on 32 vCPUs (AMD EPYC, Intel Xeon).", "single points in VASP (r²SCAN, r²SCAN+rVV10, PBEsol, RPBE), 3 runs (107 to 109 atoms): 535 to 1,284 s each on 32 vCPUs (AMD EPYC, Intel Xeon).", "single points of a free atom or molecule in VASP, in several spin states (r²SCAN, r²SCAN+rVV10, PBEsol, RPBE), 2 runs (1 atoms): 54 to 68 s each on 16 vCPUs (AMD EPYC).", "r²SCAN relaxation in VASP, after an impact (107 atoms): 10,576 s on 32 vCPUs (AMD EPYC).", "single point in VASP (r²SCAN), 2 runs (107 to 108 atoms): 1,304 to 1,513 s each on 32 vCPUs (AMD EPYC, Intel Xeon).", "r²SCAN single point in VASP, with Bader's charges by critic2 (108 atoms): 315 s on 32 vCPUs (AMD EPYC)."]}